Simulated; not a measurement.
{"formula": "Nb2Se9", "space_group": "P-1", "property": "point defect", "of": {"defect": "F on Se's site", "site": ["Se", "2i", 0.2303, 0.4265, 0.0884]}, "method": {"name": "r²SCAN+rVV10 supercell at one k-point, searched from several starting structures in PBEsol, corrected for its size, and set against HSE06's band edges", "program": "VASP 6.6.1, with our DFT code for the band edges and the permittivity, our DFT code for the search for higher spins, and pydefect 0.10.1 for the correction", "known_error": "Twenty donors' levels were 0.15 eV from measured ones on average, but the seven deeper than 0.1 eV were 0.4 off and the worst 1.4; formation energies were 0.5 eV off for Schottky and Frenkel pairs, nearly all in halides, and a like calculation of neutral oxygen vacancies was 0.8 eV off."}, "notes": ["Only the nearest neighbours are listed, so longer bonds may be left out."], "caution": "Some of these results are doubtful; see the notes after them.", "values": {"host_band_gap_eV": 1.48, "stable_charges": [0, -1], "further_charges_may_be_stable": true, "transition_levels": [{"charges": "0/-1", "above_valence_band_eV": 0.6, "below_conduction_band_eV": 0.88}], "formation_energy_with_fermi_level_at_valence_band_top_eV": {"0": 0.77, "-1": 1.37}, "formation_energy_with_fermi_level_in_mid_gap_eV": 0.63, "growth_for_these_energies": {"favours_the_defect": "most", "chemical_potentials_from_elements_at_0_K_eV": {"F": -3.41, "Se": -0.02}, "in_equilibrium_with": ["solid NbSe₃ from the Materials Project", "solid NbF₅ from the Materials Project"]}, "unpaired_electrons": {"0": 1, "-1": 0}, "capture_of_a_carrier": {"charge_before": 0, "captures": "electron", "zero_phonon_line_eV": 0.88, "relaxation_energy_eV": 0.22, "mean_phonon_energy_meV": 26, "huang_rhys_factor": null, "classical_barrier_to_nonradiative_capture_eV": null, "emission_peak_if_radiative_eV": 0.66, "emission_width_at_300_K_eV": 0.26}}, "structure": {"cell": {"a": 8.213, "b": 8.351, "c": 8.464, "alpha": 98.83, "beta": 94.66, "gamma": 91.96}, "sites": [["Nb", "2i", 0.0838, 0.1375, 0.1023], ["Nb", "2i", 0.4109, 0.4022, 0.3626], ["Se", "2i", 0.0515, 0.5936, 0.7793], ["Se", "2i", 0.0759, 0.8405, 0.1747], ["Se", "2i", 0.1089, 0.2878, 0.4146], ["Se", "2i", 0.1666, 0.0258, 0.8104], ["Se", "2i", 0.2303, 0.4265, 0.0884], ["Se", "2i", 0.311, 0.6824, 0.5046], ["Se", "2i", 0.4046, 0.0954, 0.1913], ["Se", "2i", 0.4646, 0.3039, 0.6445], ["Se", "2i", 0.4734, 0.6889, 0.917]], "relaxed_in": "r²SCAN+rVV10", "starting_structure": "a calculated one from the Materials Project"}, "ground_state": {"method": "r²SCAN+rVV10", "program": "our DFT code", "energy_above_hull_meV_per_atom": 0, "magnetic_order": "none"}, "notes_on_the_results": {"notes": ["Charges from +1 to −1 were calculated, in a supercell of 66 atoms whose images lie 11.9 Å apart. There, at one mean-value k-point, away from Γ, VASP relaxed ten defect structures with PBEsol, and then, with r²SCAN+rVV10, the best at each charge that the defect held. A relaxation stops, often at its first step in the second functional, once it is predicted to gain under 4 meV more in the first or 8 meV in the second, and that gain is counted. One that runs out of steps may have up to 50 meV left. The size correction (after Kumagai and Oba) uses a static permittivity of 7 to 22 by axis. Of three sites it is on the one that is lowest at a charge of +1, by 0.50 and 0.68 eV in PBEsol. Its other charges were started only there, and on another site its levels may differ. Of the nine sites that Se has, only three were calculated.", "Aligned by the mean electrostatic potential, HSE06's valence-band top lies 0.30 eV below r²SCAN+rVV10's, and its conduction-band bottom 0.30 eV above r²SCAN+rVV10's, whose gap is 0.89 eV with the supercell's settings. Unless it is said below, a deep level stays put while those edges move, so its depth changes by that edge's shift.", "At a charge of 0, with one unpaired electron and 77% of the atoms' spin on two Nb, it has 2 Nb at 2.18 to 2.23 Å and 1 Se at 2.86 Å, where Se had 2 Se at 2.66 Å and 2 Nb at 2.69 Å (of which 1 Se is now 2.91 Å away), and lies 0.6 Å off the site. At a charge of −1, it has 2 Nb at 2.22 Å and 1 Se at 2.85 Å, where Se had 2 Se at 2.66 Å and 2 Nb at 2.69 Å (of which 1 Se is now 2.90 Å away), and lies 0.6 Å off the site.", "Where a closed shell's last filled and first empty orbitals lay close in energy and were at least partly localised, our DFT code relaxed it in r²SCAN+rVV10 both without spin and as a triplet. For the charge of +1, where they lay 0.05 eV apart, the triplet was then relaxed in VASP too, and there it lies 0.56 eV lower than the closed shell once the spread carriers have moved with the band edges (0.26 eV lower before), and so takes its place. No state with opposed spins and no net moment was sought.", "At a charge of 0 the defect can capture an electron from the conduction-band bottom, which frees 0.88 eV. The atoms then move, by 3.0 amu^½ Å in mass-weighted distance, and give 0.22 eV to phonons, so the emission peaks at 0.66 eV. Of that relaxation, 0.04 eV is the correction for the cell's size, mostly for the ions' polarisation beyond it. The motion and its forces are only those within the cell. By the forces that set off that motion, the phonons' mean energy is 26 meV. That makes the band 0.18 eV wide at half its height in the cold, and 0.26 eV at 300 K. The classical barrier to capture and the Huang–Rhys factor are too sensitive to the small forces that were left on the initial structure to be given. Any error in HSE06's gap passes into these energies. Stiff modes rule the phonons' mean energy, so a Huang–Rhys factor made from it would be a lower bound. In our tests in GaN, this method's emission peaks were 0.15 to 0.9 eV too low.", "These further numbers aren't settled. A state at a charge of +1 isn't counted, since a carrier is too loosely held for this method to be trusted on its energy. If it is counted, then by r²SCAN+rVV10's own states, at +1, 0 and −1, (+1/0) lies 0.09 eV above the valence-band top. A carrier in a wide orbital is counted from its band edge there, and moves with it from r²SCAN to HSE06. The energy of so spread a hole depends on the cell. At its one k-point, the perfect crystal's highest filled level lies 0.06 eV below the valence-band top.", "By a count of its electrons it could be a donor, but no run at a positive charge gave a state that is counted. r²SCAN's valence band lies above HSE06's, and may cover a donor level. So any level near that band may be wrong, and a positive charge may be stable.", "F₂ is taken as no richer than at 1000 K and 1 bar, and all else is at 0 K. With the Fermi level less than 0.11 eV below the conduction-band bottom its energy is below zero, so it would form until it had pushed the Fermi level back.", "The remaining notes are on the crystal's structure and ground state.", "At its size, the gap in r²SCAN+rVV10 is typically 20 to 40% too narrow, by our tests, and can be under half the real one."]}, "run_times": {"this_property": ["Our DFT code, r²SCAN single point, 2 runs (22 atoms): 9 s (3×3×3 k-mesh) and 18 s (80 k-points) on 16 vCPUs (AMD EPYC).", "Our DFT code, r²SCAN single point with band energies, 4 runs (22 atoms): from 10 s (36 k-points, bands at 4 k-points) to 52 s (48 k-points, bands at 151 k-points) on 16 vCPUs (AMD EPYC), summing to 1.9 min.", "Our DFT code, HSE06 single point with band energies (22 atoms, 24 k-points, bands at 3 k-points): 6.0 min on 32 vCPUs (AMD EPYC).", "Our DFT code, r²SCAN DFPT Γ-point phonons, permittivity and Born charges with their ground state (22 atoms, 48 k-points, further k-points of its own for the field's response): 6.9 min on 16 vCPUs (AMD EPYC).", "pydefect, finite-size charge corrections, 14 runs: 2 to 3 s each on 4 vCPUs (AMD EPYC), summing to 31 s.", "Our DFT code, r²SCAN+rVV10 relaxation of a supercell's atoms, to compare its spins (66 atoms, 1 k-point, 3 steps): 2.9 min on 4 vCPUs (Intel Xeon).", "Our DFT code, r²SCAN+rVV10 relaxation of a supercell's atoms, to compare its spins (66 atoms, 1 k-point, spin-polarised, 6 steps): 13 min on 16 vCPUs (Intel Xeon).", "Its runs, timed or not, include those on the perfect crystal, and any on an element, but not those behind its hull of competing phases."]}}